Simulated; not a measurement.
{"formula": "SnP2Se3S3", "space_group": "R3", "property": "lattice thermal conductivity", "of": {"temperature_K": 300}, "method": {"name": "the phonons' Boltzmann equation with three-phonon, four-phonon and isotope scattering, and wave-like tunnelling between branches, on forces from r²SCAN+rVV10", "program": "The DFT code, phono3py 4.13 and FourPhonon 1.3, with our own scripts for the force constants", "known_error": "In our test of r²SCAN+rVV10 near 300 K on 14 crystals of layers or chains, and none of molecules, it was typically a factor of 1.4 from the measured value, and mostly too high."}, "notes": ["Se and S are ordered here on sites with like surroundings, over which a real sample may mix them at random. The conductivity is the ordered model's. Scattering by disorder is left out, so the disordered alloy's may be several times lower, above all where it mixes unlike masses.", "The conductivity is a mean over directions, for the perfect lattice as it is at 0 K, whether or not that survives to this temperature.", "The force constants were fitted to the forces in 158 randomly displaced supercells, with Born charges found by perturbation theory with r²SCAN.", "Across weak bonds the value is the least sure: in three layered crystals, other random supercells moved it by 11 to 24%, and the ratio of the best direction to the worst by up to 37%.", "The strongest bonds set the cubic forces' share, which says little of a loosely held atom.", "The carriers' medians are weighted by the heat that each mode carries, and that of the free path needn't be the product of the other two. These medians follow whichever modes still carry the heat, so more scattering can raise them.", "The carriers' speed along a direction is only its part that way, and the figures that name no direction are of the mean.", "Branches are counted from the lowest at each wavevector.", "The phonons' mesh has 1,089 wavevectors, and a listed mode's share of the heat is that of all its equivalent wavevectors together. The modes nearest Γ also stand for the longer waves that the mesh misses, so their shares, and those of the lowest frequencies, depend on the mesh.", "Tunnelling between branches is in the conductivity, and is left out of the shares of the heat and of the medians.", "Wavevectors q are in the reciprocal axes of the conventional cell.", "The values leave out spin–orbit coupling."], "caution": "The crystal's structure or ground state is in some doubt; see the notes after the results.", "values": {"conductivity_W_per_m_K": 3.3, "conductivity_by_axis_W_per_m_K": {"a": 4.4, "b": 4.4, "c": 1.2}, "isotopically_pure_conductivity_W_per_m_K": 3.4, "conductivity_in_100_nm_grains_W_per_m_K": 1.9, "conductivity_by_axis_within_one_100_nm_grain_W_per_m_K": {"a": 2.5, "b": 2.5, "c": 0.72}, "frequency_below_which_heat_is_carried_in_100_nm_grains_cm-1": {"50%": 41, "90%": 75}, "percent_of_heat_by_the_lowest_three_branches_in_100_nm_grains": 88, "lattice_thermal_diffusivity_mm2_per_s": 2.2, "isochoric_heat_capacity_MJ_per_m3_K": 1.49, "heat_carriers": {"median_free_path_nm": 73, "median_speed_km_per_s": 2.3, "median_lifetime_ps": 26, "percent_of_heat_capacity_that_carries_half_the_heat": 0.76}, "heat_carriers_along_the_best_direction": {"median_speed_km_per_s": 2.0, "median_lifetime_ps": 26, "percent_of_heat_capacity_that_carries_half_the_heat": 0.43}, "heat_carriers_along_the_worst_direction": {"median_speed_km_per_s": 1.4, "median_lifetime_ps": 33, "percent_of_heat_capacity_that_carries_half_the_heat": 0.25}, "frequency_below_which_heat_is_carried_cm-1": {"50%": 32, "90%": 61}, "percent_of_heat_by_frequency_cm-1": {"0 to 20": 13, "20 to 30": 30, "30 to 40": 18, "40 to 50": 23, "50 to 60": 5, "60 to 70": 5, "70 to 80": 2, "over 80": 5}, "percent_of_heat_by_branch": {"1": 27, "2": 27, "3": 40, "4": 1, "5": 2, "6": 2, "7 to 27": 3}, "modes_that_carry_the_most_heat": [{"branch": 3, "at": "q = (1/11, 0, 0)", "equivalent_wavevectors": 6, "frequency_cm-1": 25, "speed_km_per_s": 4.4, "lifetime_ps": 70, "percent_of_heat": 7.7}, {"branch": 3, "at": "q = (1/11, 0, 1/3)", "equivalent_wavevectors": 6, "frequency_cm-1": 26, "speed_km_per_s": 4.1, "lifetime_ps": 50, "percent_of_heat": 4.3}, {"branch": 3, "at": "q = (0, 1/11, 1/3)", "equivalent_wavevectors": 6, "frequency_cm-1": 27, "speed_km_per_s": 4.1, "lifetime_ps": 48, "percent_of_heat": 4.2}, {"branch": 2, "at": "q = (1/11, 0, 0)", "equivalent_wavevectors": 6, "frequency_cm-1": 16, "speed_km_per_s": 2.7, "lifetime_ps": 61, "percent_of_heat": 2.6}, {"branch": 3, "at": "q = (1/11, 1/11, 0)", "equivalent_wavevectors": 6, "frequency_cm-1": 43, "speed_km_per_s": 4.0, "lifetime_ps": 27, "percent_of_heat": 1.9}, {"branch": 3, "at": "q = (1/11, 1/11, 1/3)", "equivalent_wavevectors": 6, "frequency_cm-1": 42, "speed_km_per_s": 3.8, "lifetime_ps": 28, "percent_of_heat": 1.7}, {"branch": 3, "at": "q = (2/11, 0, 0)", "equivalent_wavevectors": 6, "frequency_cm-1": 48, "speed_km_per_s": 3.8, "lifetime_ps": 28, "percent_of_heat": 1.6}, {"branch": 2, "at": "q = (1/11, 0, 1/3)", "equivalent_wavevectors": 6, "frequency_cm-1": 18, "speed_km_per_s": 2.3, "lifetime_ps": 58, "percent_of_heat": 1.6}], "heat_capacity_weighted_anharmonic_linewidth_percent_of_frequency": 1.4, "cubic_forces_at_classical_thermal_displacements_percent_of_harmonic": 17, "four_phonon_percent_of_heat_carrying_phonons_scattering": 8, "tunnelling_percent_of_conductivity": 2}, "structure": {"cell": {"a": 6.201, "c": 19.851}, "sites": [["Sn", "3a", 0, 0, 0], ["P", "3a", 0, 0, 0.2784], ["P", "3a", 0, 0, 0.3908], ["Se", "9b", 0.002, 0.3275, 0.7542], ["S", "9b", 0.0284, 0.6873, 0.917]], "relaxed_in": "r²SCAN+rVV10", "starting_structure": "a calculated one, made by putting other elements into a structure from the Materials Project or the Crystallography Open Database and relaxing it with the learned potential PET-OMat"}, "ground_state": {"method": "r²SCAN+rVV10", "program": "dft", "energy_above_hull_meV_per_atom": 8, "magnetic_order": "none"}, "notes_on_the_results": {"notes": ["The conductivity would be 11% higher without four-phonon scattering, and 3% lower in the relaxation-time approximation.", "Our own correction for the longest sound waves, which phono3py's mesh samples poorly, gives 12% of the conductivity.", "The grains' walls are taken to scatter every phonon. The conductivity in grains includes 0.07 W/(m K) of tunnelling, which was calculated again with the walls' scattering added to the modes' widths. The values by axis within one grain include tunnelling.", "By the fitted force constants, the lowest optical mode at Γ is 66 cm⁻¹, with 78% of its kinetic energy on Se and 13% on S; and the lowest mode of the waves that double the cell, at q = (0, 0, 3/2), is 24 cm⁻¹, moving the atoms mostly perpendicular to c, with 48% of its kinetic energy on Se, 26% on Sn, 15% on S and 12% on P. Under 40 cm⁻¹ the fit can be off by tens of cm⁻¹, and can hide a weak instability. A mode can be low because its atoms are heavy, so these shares needn't show which atom is held most loosely.", "A separate calculation of its harmonic spectrum, by frozen waves, found no imaginary mode at its own wavevectors.", "The remaining notes are on the crystal's structure and ground state.", "At its size, the gap in r²SCAN+rVV10 is typically 20 to 40% too narrow, by our tests, and can be under half the real one."]}, "run_times": {"this_property": ["Drawing of randomly displaced supercells: 1 s on 4 vCPUs (Intel Xeon).", "r²SCAN+rVV10 single point, 32 runs: from 13 s (27 atoms, 9 k-points) to 84 s (45 atoms, 9 k-points) on 4 vCPUs, summing to 18 min.", "r²SCAN+rVV10 single point, 130 runs: from 5 s (27 atoms, 12 k-points) to 26 s (45 atoms, 12 k-points) on 16 vCPUs, summing to 27 min.", "r²SCAN DFPT permittivity and Born charges with their ground state (9 atoms, 100 k-points, further k-points of its own for the field's response): 6.2 min on 4 vCPUs (AMD EPYC 7R32).", "phono3py and FourPhonon, phonon Boltzmann transport with three-phonon scattering and randomly sampled four-phonon processes, after a fit of force constants to given forces (9 atoms, 1,089 three-phonon q-points): 3.9 min on 16 vCPUs (AMD EPYC).", "Together these used 9.9 vCPU-hours."]}}